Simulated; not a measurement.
{"formula": "Rb4KNaBi2", "space_group": "P-6m2", "property": "relaxed structure and formation energy", "method": {"name": "r²SCAN+rVV10", "program": "dft"}, "notes": ["A learned potential took the relaxation's first steps, and DFT finished it. No distortion of lower symmetry was looked for, except any that an order of spins or orbitals brings, so the crystal may be unstable against one.", "The hull is built from a list of measured and predicted phases of these elements, in the same method. Most of those were relaxed by a learned potential and then loosely by DFT, which in a few left the potential's cell as it was.", "Without spin–orbit coupling, which lowers free atoms of Tl, Pb, Bi and Po, the cohesive energy is too high.", "A label such as Rb1 counts that element's sites, in the structure's order.", "The formation energy is relative to bcc Rb, bcc K, bcc Na and rhombohedral Bi.", "Our list of phases has no other structure of this formula, so none was compared.", "Without spin–orbit coupling, the gap in r²SCAN+rVV10 of a compound of Pb, Bi or Po can be far wider than the real one, as it is in PbTe and Bi₂Te₃.", "With spin–orbit coupling a gap in r²SCAN+rVV10 is usually too narrow, so it needn't be nearer the real one than the gap without."], "caution": "Some of these results are doubtful; see the notes after them.", "structure": {"cell": {"a": 6.027, "c": 11.523}, "sites": [["Rb", "2g", 0, 0, 0.3357], ["Rb", "2h", "1/3", "2/3", 0.1659], ["K", "1e", "2/3", "1/3", 0], ["Na", "1f", "2/3", "1/3", 0.5], ["Bi", "1a", 0, 0, 0], ["Bi", "1d", "1/3", "2/3", 0.5]], "relaxed_in": "r²SCAN+rVV10", "before_relaxation": {"source": "a calculated one from the Open Quantum Materials Database", "space_group": "P-6m2", "cell": {"a": 6.075, "c": 11.749}, "sites": [["Rb", "2g", 0, 0, 0.3366], ["Rb", "2h", "1/3", "2/3", 0.1676], ["K", "1e", "2/3", "1/3", 0], ["Na", "1f", "2/3", "1/3", 0.5], ["Bi", "1a", 0, 0, 0], ["Bi", "1d", "1/3", "2/3", 0.5]]}}, "values": {"formation_energy_eV_per_atom": -0.491, "energy_above_hull_meV_per_atom": 12, "cohesive_energy_eV_per_atom": 1.8, "band_gap_eV": 0.18, "gap_is_direct": false, "least_direct_gap_eV": 0.27, "density_g_per_cm3": 3.77, "volume_Å3_per_atom": 45.31, "magnetic_order": "none", "formation_energy_with_spin_orbit_eV_per_atom": -0.485, "band_gap_with_spin_orbit_eV": 0.0, "states_at_fermi_level_with_spin_orbit_per_eV_per_atom": null, "dimensions_of_bonding": 3, "is_polar": false, "nearest_neighbours_Å": {"K–Bi": 3.48, "Na–Bi": 3.48, "Rb–Rb": 3.79}, "neighbours": {"Rb1": "4 Rb (1 at 3.79 and 3 at 3.99 Å), 4 Bi (1 at 3.87 and 3 at 3.96 Å) and 3 Na at 3.96 Å", "Rb2": "4 Rb (1 at 3.82 and 3 at 3.99 Å), 4 Bi (1 at 3.85 and 3 at 3.97 Å) and 3 K at 3.97 Å", "K": "3 Bi at 3.48 Å and 6 Rb at 3.97 Å", "Na": "3 Bi at 3.48 Å and 6 Rb at 3.96 Å", "Bi1": "3 K at 3.48 Å and 8 Rb (2 at 3.87 and 6 at 3.97 Å)", "Bi2": "3 Na at 3.48 Å and 8 Rb (2 at 3.85 and 6 at 3.96 Å)"}, "lowest_mixture_of_other_formulas": [{"formula": "Rb2NaBi", "space_group": "P6_3/mmc", "share_of_atoms": 0.5, "formation_energy_eV_per_atom": -0.506, "structure_is_from": "OQMD"}, {"formula": "Rb3Bi", "space_group": "Fm-3m", "share_of_atoms": 0.25, "formation_energy_eV_per_atom": -0.48, "structure_is_from": "the Materials Project"}, {"formula": "RbK2Bi", "space_group": "Fm-3m", "share_of_atoms": 0.25, "formation_energy_eV_per_atom": -0.521, "structure_is_from": "the Materials Project"}], "energy_above_that_mixture_meV_per_atom": 12}, "notes_on_the_results": {"notes": ["The values with spin–orbit coupling rest on a further run, with no atom moved. All the others leave it out. Its states at the Fermi level have no value with spin–orbit coupling, since the mesh of k-points doesn't resolve so few.", "With a gap as narrow as this crystal's, r²SCAN+rVV10 can put the wrong valley lowest, as it does in Ge.", "No moments survive from a start with parallel spins.", "The band gap is indirect, from M to Γ. The least direct gap lies at Γ.", "With spin–orbit coupling it has no gap, as the valence and conduction bands touch."], "on_the_method": {"known_error": "On compounds with a large volume per atom in our tests, it missed measured formation enthalpies by 0.06 eV per atom and volumes by 1.7% on average. Its competing phases and elements may have used any of our builds. Put on one zero, their energies agreed within 0.13 meV per atom in nine of ten, but about one magnetic run in fifty ended in another state."}}, "run_times": {"relaxation_and_ground_state": ["The learned potential PET-MAD, first guess at the structure, which DFT may not use (8 atoms): 10 s on 4 vCPUs (AMD EPYC).", "r²SCAN+rVV10 single point, 4 runs (8 atoms): from 7 s (48 k-points, light settings) to 13 s (32 k-points, spin-polarised) on 4 vCPUs (AMD EPYC), summing to 37 s.", "r²SCAN+rVV10 relaxation (8 atoms, 75 k-points, 5 steps): 18 s on 4 vCPUs (Intel Xeon).", "r²SCAN+rVV10 relaxation (8 atoms, 144 k-points, 2 steps): 9 s on 16 vCPUs (Intel Xeon).", "r²SCAN+rVV10 single point with band energies (8 atoms, 75 k-points, bands at 56 k-points): 6 s on 16 vCPUs (AMD EPYC).", "r²SCAN+rVV10 single point with band energies (8 atoms, 75 k-points, bands at 19 k-points): 27 s on 4 vCPUs (Intel Xeon).", "r²SCAN+rVV10+SOC single point with band energies, 2 runs (8 atoms, 48 k-points): 7 s (bands at 8 k-points) and 8 s (with a search for the band edges over many further k-points) on 16 vCPUs (AMD EPYC).", "r²SCAN+rVV10+SOC single point with density of states (8 atoms, 75 k-points, 600-point k-mesh for the density of states): 33 s on 16 vCPUs (AMD EPYC).", "Together these used 23 vCPU-minutes."]}}